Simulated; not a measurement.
{"formula": "Zn2SnTe4", "space_group": "P-42m", "property": "lattice thermal conductivity", "of": {"temperature_K": 300}, "method": {"name": "the phonons' Boltzmann equation with three-phonon, four-phonon and isotope scattering but none by electrons, and wave-like tunnelling between branches, on forces from r²SCAN+rVV10", "program": "The DFT code, phono3py 4.13 and FourPhonon 1.3, with our own scripts for the force constants", "known_error": "In our test of r²SCAN near 300 K on 44 crystals that are bonded in three dimensions, it lay typically 13% above single crystals' measured values and 50% above polycrystals', and one in ten was off by a factor of 2. None of those was a metal or a magnet, or held hydrogen."}, "notes": ["The crystal is taken as perfectly ordered, and any mixing of its elements on one kind of site, as in a solid solution, would usually lower the conductivity, and greatly if their masses differ widely.", "The conductivity is a mean over directions, for the perfect lattice as it is at 0 K, whether or not that survives to this temperature.", "The force constants were fitted to the forces in 148 randomly displaced supercells, without the long-range forces of Born charges, which need a gap.", "The strongest bonds set the cubic forces' share, which says little of a loosely held atom.", "The carriers' medians are weighted by the heat that each mode carries, and that of the free path needn't be the product of the other two. These medians follow whichever modes still carry the heat, so more scattering can raise them.", "Branches are counted from the lowest at each wavevector.", "The phonons' mesh has 1,331 wavevectors, and a listed mode's share of the heat is that of all its equivalent wavevectors together. The modes nearest Γ also stand for the longer waves that the mesh misses, so their shares, and those of the lowest frequencies, depend on the mesh.", "Tunnelling between branches is in the conductivity, and is left out of the shares of the heat and of the medians.", "The grains' walls are taken to scatter every phonon. The values by axis within one grain include tunnelling.", "The heat capacity and the diffusivity too are the vibrations' alone.", "The supercells' electrons are smeared by 0.2 eV, which weakens any anomaly that comes from the Fermi surface.", "Wavevectors q are in the reciprocal axes of the conventional cell.", "The values leave out spin–orbit coupling."], "caution": "The crystal's structure or ground state is in some doubt; see the notes after the results.", "values": {"conductivity_W_per_m_K": 4.8, "conductivity_by_axis_W_per_m_K": {"a": 4.6, "b": 4.6, "c": 5.3}, "isotopically_pure_conductivity_W_per_m_K": 5.0, "conductivity_in_100_nm_grains_W_per_m_K": 2.8, "conductivity_by_axis_within_one_100_nm_grain_W_per_m_K": {"a": 2.7, "b": 2.7, "c": 3.1}, "frequency_below_which_heat_is_carried_in_100_nm_grains_cm-1": {"50%": 40, "90%": 74}, "percent_of_heat_by_the_lowest_three_branches_in_100_nm_grains": 67, "lattice_thermal_diffusivity_mm2_per_s": 3.8, "isochoric_heat_capacity_MJ_per_m3_K": 1.28, "heat_carriers": {"median_free_path_nm": 65, "median_speed_km_per_s": 1.6, "median_lifetime_ps": 37, "percent_of_heat_capacity_that_carries_half_the_heat": 2.0}, "frequency_below_which_heat_is_carried_cm-1": {"50%": 34, "90%": 64}, "percent_of_heat_by_frequency_cm-1": {"0 to 10": 2, "10 to 20": 19, "20 to 30": 18, "30 to 40": 26, "40 to 50": 15, "50 to 60": 8, "60 to 70": 5, "70 to 80": 2, "80 to 90": 2, "over 90": 4}, "percent_of_heat_by_branch": {"1": 28, "2": 26, "3": 24, "4": 3, "5": 3, "6": 3, "7 to 21": 13}, "modes_that_carry_the_most_heat": [{"branch": 3, "at": "q = (1/11, 0, 0)", "equivalent_wavevectors": 4, "frequency_cm-1": 15, "speed_km_per_s": 3.0, "lifetime_ps": 160, "percent_of_heat": 3.1}, {"branch": 3, "at": "q = (1/11, 0, 1/11)", "equivalent_wavevectors": 8, "frequency_cm-1": 24, "speed_km_per_s": 3.2, "lifetime_ps": 61, "percent_of_heat": 2.4}, {"branch": 3, "at": "q = (0, 0, 1/11)", "equivalent_wavevectors": 2, "frequency_cm-1": 16, "speed_km_per_s": 3.0, "lifetime_ps": 190, "percent_of_heat": 2.0}, {"branch": 3, "at": "q = (1/11, 1/11, 1/11)", "equivalent_wavevectors": 8, "frequency_cm-1": 31, "speed_km_per_s": 3.3, "lifetime_ps": 53, "percent_of_heat": 1.9}, {"branch": 1, "at": "q = (1/11, 0, 0)", "equivalent_wavevectors": 4, "frequency_cm-1": 10, "speed_km_per_s": 2.0, "lifetime_ps": 210, "percent_of_heat": 1.9}, {"branch": 2, "at": "q = (1/11, 0, 0)", "equivalent_wavevectors": 4, "frequency_cm-1": 11, "speed_km_per_s": 2.2, "lifetime_ps": 170, "percent_of_heat": 1.7}, {"branch": 3, "at": "q = (2/11, 1/11, 1/11)", "equivalent_wavevectors": 16, "frequency_cm-1": 40, "speed_km_per_s": 2.8, "lifetime_ps": 34, "percent_of_heat": 1.6}, {"branch": 1, "at": "q = (1/11, 0, 1/11)", "equivalent_wavevectors": 8, "frequency_cm-1": 10, "speed_km_per_s": 1.4, "lifetime_ps": 220, "percent_of_heat": 1.6}], "heat_capacity_weighted_anharmonic_linewidth_percent_of_frequency": 1.0, "cubic_forces_at_classical_thermal_displacements_percent_of_harmonic": 20, "four_phonon_percent_of_heat_carrying_phonons_scattering": 10, "tunnelling_percent_of_conductivity": 1}, "structure": {"cell": {"a": 6.055, "c": 6.008}, "sites": [["Zn", "2e", 0.5, 0, 0], ["Sn", "1b", 0.5, 0.5, 0.5], ["Te", "4n", 0.2241, 0.2241, 0.257]], "relaxed_in": "r²SCAN+rVV10", "starting_structure": "a calculated one from the Alexandria database"}, "ground_state": {"method": "r²SCAN+rVV10", "program": "dft", "energy_above_hull_meV_per_atom": 30, "magnetic_order": "none"}, "notes_on_the_results": {"notes": ["In r²SCAN+rVV10 the crystal has no gap, or one of under 0.1 eV. Heat that electrons carry, which is most of a good metal's, is left out, and so is their scattering of phonons. In our test, InAs, InSb and black phosphorus, whose calculated gaps are under 0.1 eV, came within 13% of their measured conductivities. Cu, TiC and θ-TaN came within 15% of the lattice's part in published calculations that have that scattering, but W was 4 times as high. Al was about 2 to 3.5 times as high as published even without it. TiN, HfN, TaC and NbC, which were checked for their high values, were 4 to 9 times as high as published lattice parts.", "The conductivity would be 13% higher without four-phonon scattering, and 2% lower in the relaxation-time approximation.", "Our own correction for the longest sound waves, which phono3py's mesh samples poorly, gives 9% of the conductivity.", "By the fitted force constants, the lowest optical mode at Γ is 48 cm⁻¹, with 60% of its kinetic energy on Te, 21% on Sn and 19% on Zn; and the lowest mode of the waves that double the cell, at A, is 28 cm⁻¹, with 62% of its kinetic energy on Te, 22% on Sn and 16% on Zn. Under 40 cm⁻¹ the fit can be off by tens of cm⁻¹, and can hide a weak instability. A mode can be low because its atoms are heavy, so these shares needn't show which atom is held most loosely.", "A separate calculation of its harmonic spectrum, by frozen waves, found no imaginary mode at its own wavevectors.", "The remaining notes are on the crystal's structure and ground state.", "The ground state's bands, in r²SCAN+rVV10, touch or overlap only slightly, and that functional can close a real gap."]}, "run_times": {"this_property": ["Drawing of randomly displaced supercells: 1 s on 4 vCPUs (AMD EPYC).", "r²SCAN+rVV10 single point, 152 runs: from 9 s (21 atoms, 24 k-points) to 63 s (35 atoms, 48 k-points) on 16 vCPUs (AMD EPYC), summing to 51 min.", "phono3py and FourPhonon, phonon Boltzmann transport with three-phonon scattering and randomly sampled four-phonon processes, after a fit of force constants to given forces (7 atoms, 1,331 three-phonon q-points): 2.5 min on 16 vCPUs (AMD EPYC).", "Together these used 14 vCPU-hours."]}}